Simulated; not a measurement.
{"formula": "Na2CdSiS4", "space_group": "I-4", "property": "band gap", "method": {"name": "HSE06, without phonons or spin–orbit coupling, but for the values that name the coupling", "program": "dft", "known_error": "In our tests on 150 semiconductors to which it gave 1 to 4 eV, HSE06 missed the measured gap by 0.3 eV on average, and was up to about 1 eV too narrow in ionic ones."}, "notes": ["Coordinates of k are in the reciprocal axes of the conventional cell."], "structure": {"cell": {"a": 6.317, "c": 9.669}, "sites": [["Na", "2a", 0, 0, 0], ["Na", "2c", 0, 0.5, 0.25], ["Cd", "2b", 0, 0, 0.5], ["Si", "2d", 0, 0.5, 0.75], ["S", "8g", 0.192, 0.2867, 0.6339]], "relaxed_in": "r²SCAN", "starting_structure": "a calculated one, made by putting other elements into a structure from the Materials Project or the Crystallography Open Database and relaxing it with the learned potential PET-OMat"}, "values": {"band_gap_eV": 3.8, "gap_type": "indirect", "valence_top_at": "zone-boundary point k = (0.5, 0.5, 0)", "conduction_bottom_at": "Γ", "least_direct_gap_eV": 4.07, "least_direct_gap_at": "Γ", "band_gap_with_spin_orbit_eV": 3.8}, "ground_state": {"method": "r²SCAN", "program": "dft", "energy_above_hull_meV_per_atom": 20, "band_gap_eV": 3.25, "magnetic_order": "none"}, "notes_on_the_results": {"notes": ["Spin–orbit coupling doesn't change the gap in r²SCAN on this structure, and so is taken not to change HSE06's.", "The remaining notes are on the crystal's structure and ground state.", "The crystal's relaxation began in space group C2 with 8 atoms in the primitive cell, and ended within 0.03 Å of the higher symmetry of space group I-4."]}, "run_times": {"this_property": ["HSE06 single point with band energies (8 atoms, 3×3×3 k-mesh, bands at 6 k-points): 11 s on 16 vCPUs (Intel Xeon).", "r²SCAN+SOC single point with band energies (8 atoms, 48 k-points, with a search for the band edges over many further k-points): 14 s on 16 vCPUs (AMD EPYC).", "Together these used 6.7 vCPU-minutes.", "Of these, the runs added for a study of the band edges with spin–orbit coupling (methods run: r²SCAN+SOC) used 3.7 vCPU-minutes.", "A calculation may also rest on runs that weren't added for it."]}}